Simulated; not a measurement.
{"formula": "Sr2VN3", "space_group": "C2/c", "property": "Seebeck coefficient against doping and temperature", "of": {"carriers": "electrons"}, "method": {"name": "Boltzmann equation at a constant relaxation time, on HSE06's bands with spin–orbit coupling, as our own script fitted them to its levels and r²SCAN's", "program": "The DFT code and BoltzTraP2 26.3.1", "known_error": "In our only tests with gaps over 1 eV in r²SCAN, on three oxides and TiCoSb, whose gaps reach 2.2 eV, it fell short of all 14 measured coefficients, typically by a third. Our checks add no k-points between the lines that a note describes, so a value can occasionally be off by several times what they show, above all where many bands cross near an edge, as in a supercell."}, "notes": ["Each mass is that of one parabolic band with as many electrons and the same conductivity or Seebeck coefficient.", "The values without an axis are for grains of all orientations side by side. In so low a symmetry the axes are the conductivity's principal ones, which are found anew at each doping and temperature.", "While one sign of carrier conducts, the coefficient depends on how the relaxation time changes with energy, and not on its length. The second set of values has scattering in proportion to the density of states, which in doped crystals missed measurements by more, nearly always falling short, and sometimes had the wrong sign.", "The highest power factor is sought among the dopings of 10¹⁷ to 10²¹ per cm³ that give the coefficient the carriers' own sign, and leave the Fermi level within 0.5 eV of the gap.", "Doping only moves the Fermi level in the static crystal's bands, which is crude at 10²¹ per cm³. Phonon drag and polarons are left out, and whether the crystal can be so doped or so heated isn't calculated.", "The remaining notes are on the crystal's structure and ground state.", "The gap in r²SCAN is typically 20 to 30% too narrow, by our tests."], "values": {"net_doping_per_cm3": [1e+18, 1e+19, 1e+20, 1e+21], "seebeck_coefficient_microvolt_per_K": {"300 K": [-508, -312, -136, -40], "600 K": [-606, -408, -219, -74], "900 K": [-663, -465, -272, -103]}, "seebeck_coefficient_with_scattering_by_density_of_states_microvolt_per_K": {"300 K": [-454, -259, -88, 2], "600 K": [-540, -343, -155, -18], "900 K": [-595, -397, -204, -46]}, "seebeck_coefficient_by_axis_microvolt_per_K": {"best conducting": {"300 K": [-509, -314, -139, -46], "600 K": [-612, -415, -226, -83], "900 K": [-672, -474, -280, -112]}, "second": {"300 K": [-503, -307, -129, -3], "600 K": [-584, -386, -193, -20], "900 K": [-626, -428, -232, -49]}, "third": {"300 K": [-501, -305, -130, -16], "600 K": [-590, -393, -202, -33], "900 K": [-636, -438, -243, -60]}}, "conductivity_over_relaxation_time_1e18_per_ohm_m_s": {"300 K": [0.036, 0.36, 3.4, 24], "600 K": [0.031, 0.31, 3.0, 21], "900 K": [0.026, 0.26, 2.5, 19]}, "conductivity_over_relaxation_time_by_axis_1e18_per_ohm_m_s": {"best conducting": {"300 K": [0.081, 0.81, 7.7, 59], "600 K": [0.072, 0.72, 7.0, 54], "900 K": [0.063, 0.63, 6.1, 49]}, "second": {"300 K": [0.019, 0.19, 1.8, 7.8], "600 K": [0.015, 0.15, 1.4, 6.5], "900 K": [0.011, 0.11, 1.0, 5.4]}, "third": {"300 K": [0.0084, 0.083, 0.76, 4.1], "600 K": [0.0067, 0.066, 0.62, 3.4], "900 K": [0.0051, 0.05, 0.47, 2.8]}}, "fermi_level_above_the_conduction_band_bottom_eV": {"300 K": [-0.09, -0.02, 0.06, 0.25], "600 K": [-0.24, -0.11, 0.02, 0.23], "900 K": [-0.41, -0.23, -0.04, 0.2]}, "conductivity_mass_in_electron_masses": {"300 K": [0.78, 0.78, 0.82, 1.2], "600 K": [0.9, 0.9, 0.94, 1.3], "900 K": [1.1, 1.1, 1.1, 1.5]}, "seebeck_mass_in_electron_masses": {"300 K": [1.1, 1.1, 1.2, 1.3], "600 K": [1.2, 1.2, 1.2, 1.3], "900 K": [1.2, 1.2, 1.3, 1.2]}, "highest_power_factor_over_relaxation_time_1e10_W_per_m_K2_s": {"300 K": 6.4, "600 K": 17, "900 K": 25}, "doping_at_that_power_factor_per_cm3": {"300 K": 1e+20, "600 K": 3e+20, "900 K": 4e+20}, "seebeck_coefficient_at_that_power_factor_microvolt_per_K": {"300 K": -129, "600 K": -146, "900 K": -165}, "gap_of_these_bands_eV": 2.54}, "structure": {"cell": {"a": 5.703, "b": 10.987, "c": 12.296, "beta": 90.75}, "sites": [["Sr", "8f", 0.2456, 0.1109, 0.4228], ["Sr", "8f", 0.2464, 0.1973, 0.8539], ["V", "8f", 0.2449, 0.4978, 0.3359], ["N", "4e", 0, 0.0237, 0.25], ["N", "4e", 0, 0.5516, 0.25], ["N", "8f", 0.2239, 0.3399, 0.3666], ["N", "8f", 0.2394, 0.0894, 0.0467]], "relaxed_in": "r²SCAN", "starting_structure": "a calculated one from the Materials Project"}, "ground_state": {"method": "r²SCAN", "program": "dft", "energy_above_hull_meV_per_atom": 0, "magnetic_order": "none"}, "notes_on_the_results": {"notes": ["The bands are r²SCAN's, corrected by a fit to HSE06's own levels at 36 k-points. Near the edges the fit misses a point that is left out of it by about 7 meV, on average.", "The bands have a gap of 2.54 eV, against a gap of 1.87 eV in r²SCAN with spin–orbit coupling.", "The sums count the calculated bands' states within 1.2 eV of the band edges, with BoltzTraP2's limit on the Fermi function's argument (fd._FD_XMAX) set to 60. For the second set, our script finds the mean squared velocity at each energy in bins of 0.005 meV, on up to eight randomly shifted k-meshes.", "BoltzTraP2 interpolated the bands from 486 k-points that symmetry leaves distinct, and misses further points near the edges by about 3 meV. The crystal's lattice planes lie up to 12.3 Å apart, so each k-point near a band edge was put on a line of 12 across the zone, at right angles to those planes. As a check, the sums were repeated with lines of half as many, and with a Fourier series that is smoother from one line to the next, each time with other random shifts. That changes the given tables of Seebeck coefficients and conductivities by 2% or less, with a coefficient's size taken as at least 86 μV/K and at most 500."]}, "run_times": {"this_property": ["r²SCAN+SOC single point with band energies, 11 runs (24 atoms, 30 k-points): from 22 s (bands at 6 k-points) to 2.1 min (bands at 66 k-points) on 16 vCPUs, summing to 11 min.", "Gaussian-process model of a hybrid's correction to the bands, 3 runs: 2 s each on 4 vCPUs (AMD EPYC), summing to 6 s.", "HSE06+SOC single point with band energies, 4 runs (24 atoms, 12 k-points, light settings): from 96 s (bands at 6 k-points) to 2.4 min (bands at 9 k-points) on 32 vCPUs (AMD EPYC), summing to 8.3 min.", "BoltzTraP2, band interpolation and Boltzmann transport, 3 runs (24 atoms, 15 bands): from 11 s to 14 s (both of those: 486 irreducible k-points) on 4 vCPUs (AMD EPYC), summing to 37 s.", "Together these used 7.5 vCPU-hours."]}}